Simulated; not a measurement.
{"formula": "La3VO5(OH)3", "space_group": "P2_1/m", "property": "infrared spectrum", "method": {"name": "r²SCAN+U (U = 1 eV on V), from the harmonic vibrations at Γ and the Born charges, with those charges from Berry phases, and with the electronic permittivity in HSE06", "program": "dft", "known_error": "In our tests of r²SCAN on 200 measured infrared and Raman lines of 41 crystals, half of the frequencies were within 1.6% and nine in ten within 7%, soft ones worst, but no intensity was compared with a measurement; none of those tests was on a magnet."}, "notes": ["In our tests HSE06's electronic permittivity was 5% below the measured one in MnO, and 7 to 25% below PBEsol+U's in four oxides.", "By symmetry, the optical modes are 25Ag + 20Bg, seen in Raman spectra alone; and 19Au + 23Bu, seen in infrared spectra alone.", "Only a few kinds of bond are examined in naming a mode's motion, so it may also stretch others.", "The lines are at their harmonic, transverse frequencies. Stability away from Γ wasn't calculated. Intensities are areas, averaged over directions and for a mole of the formula as it's written. A relative one has the largest as 100, and is null where symmetry forbids the line. Brackets give the direction of the field that is absorbed. Only the main shares of the kinetic energy are given.", "Harmonic stretches of bonds to H lie several per cent above the real ones.", "The remaining notes are on the crystal's structure and ground state.", "r²SCAN+U can choose the wrong magnetic order, or give one to a crystal that really has none.", "A U can give moments to a compound with one d electron that really has none, as it does the metal SrVO₃, and VO₂, whose ions really pair."], "caution": "The crystal's structure or ground state is in some doubt; see the notes after the results.", "structure": {"cell": {"a": 5.689, "b": 10.685, "c": 6.405, "beta": 104.53}, "sites": [["La", "2e", 0.2235, 0.25, 0.1993], ["La", "4f", 0.3114, 0.0435, 0.6984], ["V", "2e", 0.8092, 0.25, 0.5284], ["O", "2e", 0.4624, 0.25, 0.9118], ["O", "2e", 0.9457, 0.25, 0.7975], ["O", "4f", 0.0112, 0.628, 0.5962], ["O", "4f", 0.2651, 0.021, 0.0692], ["O", "4f", 0.4565, 0.6325, 0.5397], ["H", "2e", 0.6329, 0.25, 0.9133], ["H", "4f", 0.155, 0.5412, 0.0989]], "relaxed_in": "r²SCAN+U (U = 1 eV on V)", "starting_structure": "a calculated one from the Materials Project"}, "values": {"infrared_active_lines": 42, "strongest_line_cm-1": 492, "its_intensity_km_per_mol": 1350, "total_intensity_km_per_mol": 10498, "highest_polar_longitudinal_frequency_cm-1": 3767, "lines": [{"frequency_cm-1": 48, "symmetry": "Au (∥ b)", "relative_intensity": 3, "raman_active": false, "kinetic_energy": "La 73%, O 23%"}, {"frequency_cm-1": 72, "symmetry": "Ag", "relative_intensity": null, "raman_active": true, "kinetic_energy": "La 52%, O 33%"}, {"frequency_cm-1": 81, "symmetry": "Bg", "relative_intensity": null, "raman_active": true, "kinetic_energy": "La 55%, O 37%"}, {"frequency_cm-1": 88, "symmetry": "Au (∥ b)", "relative_intensity": 0, "raman_active": false, "kinetic_energy": "La 83%, O 16%"}, {"frequency_cm-1": 91, "symmetry": "Ag", "relative_intensity": null, "raman_active": true, "kinetic_energy": "La 78%"}, {"frequency_cm-1": 109, "symmetry": "Bu (⊥ b)", "relative_intensity": 2, "raman_active": false, "kinetic_energy": "La 82%"}, {"frequency_cm-1": 117, "symmetry": "Bg", "relative_intensity": null, "raman_active": true, "kinetic_energy": "La 88%"}, {"frequency_cm-1": 124, "symmetry": "Bu (⊥ b)", "relative_intensity": 0, "raman_active": false, "kinetic_energy": "La 57%, O 40%"}, {"frequency_cm-1": 125, "symmetry": "Ag", "relative_intensity": null, "raman_active": true, "kinetic_energy": "La 88%"}, {"frequency_cm-1": 128, "symmetry": "Au (∥ b)", "relative_intensity": 4, "raman_active": false, "kinetic_energy": "O 59%, La 27%"}, {"frequency_cm-1": 137, "symmetry": "Ag", "relative_intensity": null, "raman_active": true, "kinetic_energy": "La 89%"}, {"frequency_cm-1": 143, "symmetry": "Bg", "relative_intensity": null, "raman_active": true, "kinetic_energy": "La 79%, O 16%"}, {"frequency_cm-1": 145, "symmetry": "Au (∥ b)", "relative_intensity": 6, "raman_active": false, "kinetic_energy": "La 72%, O 27%"}, {"frequency_cm-1": 154, "symmetry": "Bg", "relative_intensity": null, "raman_active": true, "kinetic_energy": "La 93%"}, {"frequency_cm-1": 157, "symmetry": "Ag", "relative_intensity": null, "raman_active": true, "kinetic_energy": "La 56%, O 32%"}, {"frequency_cm-1": 164, "symmetry": "Bu (⊥ b)", "relative_intensity": 24, "raman_active": false, "kinetic_energy": "La 51%, O 31%, V 16%"}, {"frequency_cm-1": 167, "symmetry": "Bu (⊥ b)", "relative_intensity": 4, "raman_active": false, "kinetic_energy": "La 81%, O 16%"}, {"frequency_cm-1": 175, "symmetry": "Bg", "relative_intensity": null, "raman_active": true, "kinetic_energy": "La 58%, O 40%"}, {"frequency_cm-1": 178, "symmetry": "Au (∥ b)", "relative_intensity": 12, "raman_active": false, "kinetic_energy": "O 60%, La 25%"}, {"frequency_cm-1": 182, "symmetry": "Ag", "relative_intensity": null, "raman_active": true, "kinetic_energy": "O 62%, La 22%"}, {"frequency_cm-1": 190, "symmetry": "Bu (⊥ b)", "relative_intensity": 39, "raman_active": false, "kinetic_energy": "O 67%, La 26%", "motion": "shifts OH groups"}, {"frequency_cm-1": 196, "symmetry": "Ag", "relative_intensity": null, "raman_active": true, "kinetic_energy": "La 65%, O 33%"}, {"frequency_cm-1": 198, "symmetry": "Bu (⊥ b)", "relative_intensity": 55, "raman_active": false, "kinetic_energy": "O 67%, La 22%"}, {"frequency_cm-1": 217, "symmetry": "Au (∥ b)", "relative_intensity": 15, "raman_active": false, "kinetic_energy": "O 94%", "motion": "shifts OH groups"}, {"frequency_cm-1": 218, "symmetry": "Ag", "relative_intensity": null, "raman_active": true, "kinetic_energy": "O 57%, La 23%, V 19%"}, {"frequency_cm-1": 223, "symmetry": "Bu (⊥ b)", "relative_intensity": 5, "raman_active": false, "kinetic_energy": "O 57%, V 30%"}, {"frequency_cm-1": 225, "symmetry": "Bg", "relative_intensity": null, "raman_active": true, "kinetic_energy": "O 91%", "motion": "shifts OH groups"}, {"frequency_cm-1": 229, "symmetry": "Au (∥ b)", "relative_intensity": 3, "raman_active": false, "kinetic_energy": "O 87%"}, {"frequency_cm-1": 233, "symmetry": "Ag", "relative_intensity": null, "raman_active": true, "kinetic_energy": "O 85%", "motion": "shifts OH groups"}, {"frequency_cm-1": 241, "symmetry": "Au (∥ b)", "relative_intensity": 43, "raman_active": false, "kinetic_energy": "O 70%, La 16%"}, {"frequency_cm-1": 244, "symmetry": "Bg", "relative_intensity": null, "raman_active": true, "kinetic_energy": "O 95%"}, {"frequency_cm-1": 256, "symmetry": "Bg", "relative_intensity": null, "raman_active": true, "kinetic_energy": "O 85%", "motion": "shifts OH groups"}, {"frequency_cm-1": 256, "symmetry": "Bu (⊥ b)", "relative_intensity": 27, "raman_active": false, "kinetic_energy": "O 70%, V 18%"}, {"frequency_cm-1": 257, "symmetry": "Ag", "relative_intensity": null, "raman_active": true, "kinetic_energy": "O 77%"}, {"frequency_cm-1": 258, "symmetry": "Bu (⊥ b)", "relative_intensity": 25, "raman_active": false, "kinetic_energy": "O 81%", "motion": "shifts OH groups"}, {"frequency_cm-1": 266, "symmetry": "Au (∥ b)", "relative_intensity": 5, "raman_active": false, "kinetic_energy": "O 95%"}, {"frequency_cm-1": 278, "symmetry": "Ag", "relative_intensity": null, "raman_active": true, "kinetic_energy": "O 90%"}, {"frequency_cm-1": 280, "symmetry": "Bg", "relative_intensity": null, "raman_active": true, "kinetic_energy": "O 96%"}, {"frequency_cm-1": 286, "symmetry": "Au (∥ b)", "relative_intensity": 0, "raman_active": false, "kinetic_energy": "O 91%", "motion": "shifts OH groups"}, {"frequency_cm-1": 288, "symmetry": "Bu (⊥ b)", "relative_intensity": 11, "raman_active": false, "kinetic_energy": "O 88%"}, {"frequency_cm-1": 294, "symmetry": "Bg", "relative_intensity": null, "raman_active": true, "kinetic_energy": "O 61%, V 32%"}, {"frequency_cm-1": 297, "symmetry": "Au (∥ b)", "relative_intensity": 7, "raman_active": false, "kinetic_energy": "O 83%", "motion": "shifts OH groups"}, {"frequency_cm-1": 308, "symmetry": "Bg", "relative_intensity": null, "raman_active": true, "kinetic_energy": "O 90%"}, {"frequency_cm-1": 312, "symmetry": "Ag", "relative_intensity": null, "raman_active": true, "kinetic_energy": "O 90%", "motion": "shifts OH groups"}, {"frequency_cm-1": 321, "symmetry": "Bu (⊥ b)", "relative_intensity": 17, "raman_active": false, "kinetic_energy": "O 88%", "motion": "shifts OH groups"}, {"frequency_cm-1": 326, "symmetry": "Bg", "relative_intensity": null, "raman_active": true, "kinetic_energy": "O 97%"}, {"frequency_cm-1": 326, "symmetry": "Bu (⊥ b)", "relative_intensity": 15, "raman_active": false, "kinetic_energy": "O 83%"}, {"frequency_cm-1": 335, "symmetry": "Ag", "relative_intensity": null, "raman_active": true, "kinetic_energy": "O 93%", "motion": "shifts OH groups"}, {"frequency_cm-1": 354, "symmetry": "Bg", "relative_intensity": null, "raman_active": true, "kinetic_energy": "O 94%", "motion": "shifts OH groups"}, {"frequency_cm-1": 360, "symmetry": "Au (∥ b)", "relative_intensity": 23, "raman_active": false, "kinetic_energy": "O 53%, H 35%"}, {"frequency_cm-1": 362, "symmetry": "Ag", "relative_intensity": null, "raman_active": true, "kinetic_energy": "O 93%", "motion": "shifts OH groups"}, {"frequency_cm-1": 399, "symmetry": "Ag", "relative_intensity": null, "raman_active": true, "kinetic_energy": "O 86%"}, {"frequency_cm-1": 413, "symmetry": "Au (∥ b)", "relative_intensity": 6, "raman_active": false, "kinetic_energy": "O 54%, H 43%"}, {"frequency_cm-1": 435, "symmetry": "Bu (⊥ b)", "relative_intensity": 34, "raman_active": false, "kinetic_energy": "H 60%, O 34%", "motion": "turns OH groups"}, {"frequency_cm-1": 437, "symmetry": "Au (∥ b)", "relative_intensity": 0, "raman_active": false, "kinetic_energy": "O 92%", "motion": "stretches V–O"}, {"frequency_cm-1": 440, "symmetry": "Bg", "relative_intensity": null, "raman_active": true, "kinetic_energy": "O 98%"}, {"frequency_cm-1": 444, "symmetry": "Bu (⊥ b)", "relative_intensity": 28, "raman_active": false, "kinetic_energy": "O 78%, V 20%"}, {"frequency_cm-1": 452, "symmetry": "Bu (⊥ b)", "relative_intensity": 11, "raman_active": false, "kinetic_energy": "O 90%"}, {"frequency_cm-1": 456, "symmetry": "Bg", "relative_intensity": null, "raman_active": true, "kinetic_energy": "O 92%", "motion": "stretches V–O"}, {"frequency_cm-1": 458, "symmetry": "Ag", "relative_intensity": null, "raman_active": true, "kinetic_energy": "O 64%, V 32%"}, {"frequency_cm-1": 476, "symmetry": "Au (∥ b)", "relative_intensity": 46, "raman_active": false, "kinetic_energy": "O 77%, V 21%"}, {"frequency_cm-1": 492, "symmetry": "Bu (⊥ b)", "relative_intensity": 100, "raman_active": false, "kinetic_energy": "O 61%, V 31%", "motion": "stretches V–O"}, {"frequency_cm-1": 507, "symmetry": "Ag", "relative_intensity": null, "raman_active": true, "kinetic_energy": "O 79%", "motion": "stretches V–O"}, {"frequency_cm-1": 513, "symmetry": "Au (∥ b)", "relative_intensity": 56, "raman_active": false, "kinetic_energy": "O 77%, V 21%", "motion": "stretches V–O"}, {"frequency_cm-1": 524, "symmetry": "Ag", "relative_intensity": null, "raman_active": true, "kinetic_energy": "O 92%"}, {"frequency_cm-1": 528, "symmetry": "Bg", "relative_intensity": null, "raman_active": true, "kinetic_energy": "H 78%, O 18%", "motion": "turns OH groups"}, {"frequency_cm-1": 546, "symmetry": "Bu (⊥ b)", "relative_intensity": 0, "raman_active": false, "kinetic_energy": "O 93%"}, {"frequency_cm-1": 564, "symmetry": "Ag", "relative_intensity": null, "raman_active": true, "kinetic_energy": "H 80%", "motion": "turns OH groups"}, {"frequency_cm-1": 627, "symmetry": "Bu (⊥ b)", "relative_intensity": 12, "raman_active": false, "kinetic_energy": "O 56%, H 38%", "motion": "stretches V–O"}, {"frequency_cm-1": 628, "symmetry": "Au (∥ b)", "relative_intensity": 5, "raman_active": false, "kinetic_energy": "H 89%", "motion": "turns OH groups"}, {"frequency_cm-1": 637, "symmetry": "Bg", "relative_intensity": null, "raman_active": true, "kinetic_energy": "O 55%, H 24%, V 20%", "motion": "stretches V–O"}, {"frequency_cm-1": 640, "symmetry": "Ag", "relative_intensity": null, "raman_active": true, "kinetic_energy": "O 84%", "motion": "stretches V–O"}, {"frequency_cm-1": 655, "symmetry": "Bu (⊥ b)", "relative_intensity": 2, "raman_active": false, "kinetic_energy": "H 56%, O 40%", "motion": "turns OH groups"}, {"frequency_cm-1": 660, "symmetry": "Ag", "relative_intensity": null, "raman_active": true, "kinetic_energy": "H 90%", "motion": "turns OH groups"}, {"frequency_cm-1": 679, "symmetry": "Bu (⊥ b)", "relative_intensity": 9, "raman_active": false, "kinetic_energy": "H 82%", "motion": "turns OH groups"}, {"frequency_cm-1": 710, "symmetry": "Bg", "relative_intensity": null, "raman_active": true, "kinetic_energy": "H 87%", "motion": "turns OH groups"}, {"frequency_cm-1": 747, "symmetry": "Ag", "relative_intensity": null, "raman_active": true, "kinetic_energy": "H 91%", "motion": "turns OH groups"}, {"frequency_cm-1": 754, "symmetry": "Au (∥ b)", "relative_intensity": 3, "raman_active": false, "kinetic_energy": "H 95%", "motion": "turns OH groups"}, {"frequency_cm-1": 768, "symmetry": "Bg", "relative_intensity": null, "raman_active": true, "kinetic_energy": "H 95%", "motion": "turns OH groups"}, {"frequency_cm-1": 817, "symmetry": "Bu (⊥ b)", "relative_intensity": 62, "raman_active": false, "kinetic_energy": "O 76%, V 23%", "motion": "stretches V–O"}, {"frequency_cm-1": 820, "symmetry": "Ag", "relative_intensity": null, "raman_active": true, "kinetic_energy": "O 75%, V 23%", "motion": "stretches V–O"}, {"frequency_cm-1": 3686, "symmetry": "Ag", "relative_intensity": null, "raman_active": true, "kinetic_energy": "H 94%", "motion": "stretches O–H"}, {"frequency_cm-1": 3686, "symmetry": "Bu (⊥ b)", "relative_intensity": 24, "raman_active": false, "kinetic_energy": "H 94%", "motion": "stretches O–H"}, {"frequency_cm-1": 3757, "symmetry": "Bg", "relative_intensity": null, "raman_active": true, "kinetic_energy": "H 94%", "motion": "stretches O–H"}, {"frequency_cm-1": 3758, "symmetry": "Ag", "relative_intensity": null, "raman_active": true, "kinetic_energy": "H 94%", "motion": "stretches O–H"}, {"frequency_cm-1": 3760, "symmetry": "Au (∥ b)", "relative_intensity": 14, "raman_active": false, "kinetic_energy": "H 94%", "motion": "stretches O–H"}, {"frequency_cm-1": 3764, "symmetry": "Bu (⊥ b)", "relative_intensity": 20, "raman_active": false, "kinetic_energy": "H 94%", "motion": "stretches O–H"}]}, "ground_state": {"method": "r²SCAN+U", "program": "dft", "energy_above_hull_meV_per_atom": 0, "magnetic_order": "ferromagnetic", "kind_of_order_is_decided_in_this_method": false}, "notes_on_the_results": {"notes": ["The Born charges, as means over directions and each element's atoms, are 4.09 for La, 3.43 for V, −2.12 for O and 0.41 for H. A line's dipole needn't follow from the mean Born charges, since their principal values run from −3.58 to −1.14 for O.", "The remaining notes are on the crystal's structure and ground state.", "The magnetic order is undecided, since the lowest states are too close to rank with confidence.", "The gap depends on the order: in r²SCAN+U and on the same k-points, another state, with opposed spins and no net moment, has a gap that is 0.05 eV wider."]}, "run_times": {"this_property": ["r²SCAN+U finite-difference Γ-point phonons with their ground state (30 atoms, 40 k-points, spin-polarised): 19 min on 16 vCPUs (Intel Xeon).", "r²SCAN+U single point with Berry-phase polarisation, 51 runs (30 atoms, 75 k-points, spin-polarised): 16 s to 2.2 min each on 16 vCPUs, summing to 46 min.", "HSE06 single point (30 atoms, 12 k-points, spin-polarised): 3.2 min on 16 vCPUs (AMD EPYC).", "HSE06 DFPT permittivity and Born charges with their ground state (30 atoms, 12 k-points, further k-points of its own for the field's response, spin-polarised): 8.6 min on 32 vCPUs (Intel Xeon).", "Together these used 23 vCPU-hours."]}}